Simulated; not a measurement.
{"formula": "La3ScIr8", "space_group": "R3m", "property": "electric field gradients and quadrupole couplings", "method": {"name": "r²SCAN", "program": "dft", "known_error": "These runs use's own PAW data, which differ from the ground state's."}, "notes": ["The gradients are for atoms at rest. Vzz is the tensor's principal value of largest size. A coupling is the size of eQVzz/h, for the isotope's tabulated quadrupole moment Q (Stone, IAEA, INDC(NDS)-0833, 2021). A site's number counts its element's sites in the structure's order.", "Spin–orbit coupling is left out, which can move the gradients at and beside Ir. In our tests it moved some heavy elements' by next to nothing, and Bi's in Bi₂Se₃ by over half.", "At La1, La2, La3 and Sc, a coarser mesh of k-points may change the gradient by up to a quarter, or by 0.04 × 10²¹ V/m² where it is small."], "caution": "The crystal's structure or ground state is in some doubt; see the notes after the results.", "values": {"sites": {"La1": {"Vzz_1e21_V_per_m2": 5.01, "asymmetry": 0.0, "isotope": "139La", "quadrupole_coupling_size_MHz": 25.0, "highest_NQR_line_MHz": 5.35}, "La2": {"Vzz_1e21_V_per_m2": -0.15, "asymmetry": 0.0, "isotope": "139La", "quadrupole_coupling_size_MHz": 0.748, "highest_NQR_line_MHz": 0.16}, "La3": {"Vzz_1e21_V_per_m2": -4.44, "asymmetry": 0.0, "isotope": "139La", "quadrupole_coupling_size_MHz": 22.1, "highest_NQR_line_MHz": 4.74}, "Sc": {"Vzz_1e21_V_per_m2": -0.61, "asymmetry": 0.0, "isotope": "45Sc", "quadrupole_coupling_size_MHz": 3.26, "highest_NQR_line_MHz": 0.698}, "Ir1": {"Vzz_1e21_V_per_m2": -23.8, "asymmetry": 0.0, "Vzz_axis": "along c", "isotope": "191Ir", "quadrupole_coupling_size_MHz": 469, "highest_NQR_line_MHz": 235}, "Ir2": {"Vzz_1e21_V_per_m2": -25.7, "asymmetry": 0.0, "Vzz_axis": "along c", "isotope": "191Ir", "quadrupole_coupling_size_MHz": 508, "highest_NQR_line_MHz": 254}, "Ir3": {"Vzz_1e21_V_per_m2": -23.5, "asymmetry": 0.13, "Vzz_axis": "at 32° to its shortest bond (to Ir)", "isotope": "191Ir", "quadrupole_coupling_size_MHz": 463, "highest_NQR_line_MHz": 232}, "Ir4": {"Vzz_1e21_V_per_m2": -25.8, "asymmetry": 0.12, "Vzz_axis": "at 37° to its shortest bond (to Ir)", "isotope": "191Ir", "quadrupole_coupling_size_MHz": 510, "highest_NQR_line_MHz": 256}}}, "structure": {"cell": {"a": 5.393, "c": 26.421}, "sites": [["La", "3a", 0, 0, 0], ["La", "3a", 0, 0, 0.1258], ["La", "3a", 0, 0, 0.5024], ["Sc", "3a", 0, 0, 0.6274], ["Ir", "3a", 0, 0, 0.3129], ["Ir", "3a", 0, 0, 0.8132], ["Ir", "9b", 0.1659, 0.8341, 0.8989], ["Ir", "9b", 0.1679, 0.8321, 0.3944]], "relaxed_in": "r²SCAN", "starting_structure": "a calculated one from the Alexandria database"}, "ground_state": {"method": "r²SCAN", "program": "dft", "energy_above_hull_meV_per_atom": 47, "magnetic_order": "none"}, "notes_on_the_results": {"notes": ["By Löwdin's projections in the DFT code, Ir1's d orbitals hold 7.97 electrons, and dxy + dx²−y² − (dxz + dyz)/2 − dz² is +0.25, with z along the axis of Vzz; Ir2's d orbitals hold 7.99 electrons, and dxy + dx²−y² − (dxz + dyz)/2 − dz² is +0.25, with z along the axis of Vzz; Ir4's d orbitals hold 7.98 electrons, and dxy + dx²−y² − (dxz + dyz)/2 − dz² is +0.25, with z along the axis of Vzz. These counts move charge from anions to cations, so they compare only between sites with like neighbours, and to about 0.03 electron. A positive imbalance makes Vzz more positive, but uneven p orbitals, which aren't counted, often outweigh it.", "The gradient at Ir1, Ir2, Ir3 and Ir4 is less sure than the known error says.", "The remaining notes are on the crystal's structure and ground state.", "Spin–orbit coupling takes the ground state's density of states at the Fermi level from 0.40 to 0.62 per eV per atom. So large a change may come from a sharp peak, and is then unreliable."]}, "run_times": {"this_property": ["r²SCAN single point with electric field gradients (12 atoms, 864 k-points): 2.0 min on 4 vCPUs (Intel Xeon).", "r²SCAN single point with electric field gradients on a coarser k-mesh as a check (12 atoms, 500 k-points): 90 s on 4 vCPUs (Intel Xeon).", "r²SCAN single point (12 atoms, 500 k-points): 67 s on 4 vCPUs (AMD EPYC).", "Together these used 18 vCPU-minutes."]}}